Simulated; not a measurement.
{"formula": "SrCoRuSi2", "space_group": "I-4m2", "property": "Bader charges", "method": {"name": "r²SCAN, with Bader's analysis of the density", "program": "our DFT code", "known_error": "In our tests on over 100 crystals, our DFT code's and VASP's mean charges of an element differed by 0.01 e in the median, and by about 0.3 e at most, in perchlorates, where our DFT code's match a calculation with all the electrons."}, "notes": ["A Bader charge is not an oxidation state: in a salt it's usually smaller, and in an alloy it also counts how the atoms share the space.", "Our own script averages the atoms' charges, and gives any maximum of the density on a bond between two like atoms of a non-metal or metalloid to those atoms.", "Electrons between the atoms, as in an electride, count as an atom's unless the density has a maximum there.", "The remaining notes are on the crystal's structure and ground state.", "r²SCAN puts the magnetic metals Cr, Fe and Co too low in energy beside many of their compounds, so one that has been made can seem unstable, most of all where that element is among its competing phases."], "values": {"mean_charges_e": {"Sr": 1.38, "Co": -0.4, "Ru": -1.31, "Si": 0.16}, "mean_basin_volumes_Å3": {"Sr": 17.4, "Co": 14.7, "Ru": 21.2, "Si": 17.0}}, "structure": {"cell": {"a": 4.078, "c": 10.5}, "sites": [["Sr", "2a", 0, 0, 0], ["Co", "2c", 0, 0.5, 0.25], ["Ru", "2d", 0, 0.5, 0.75], ["Si", "4e", 0, 0, 0.3536]], "relaxed_in": "r²SCAN", "starting_structure": "a calculated one from the Alexandria database"}, "ground_state": {"method": "r²SCAN", "program": "our DFT code", "energy_above_hull_meV_per_atom": 19, "magnetic_order": "none"}, "run_times": {"this_property": ["Our DFT code, r²SCAN single point with Bader charges (5 atoms, 972 k-points): 27 s on 4 vCPUs (AMD EPYC)."]}}